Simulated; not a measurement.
{"formula": "RbLiPm2Se4", "space_group": "Cmcm", "property": "relaxed structure and formation energy", "method": {"name": "r²SCAN+rVV10", "program": "our DFT code"}, "notes": ["A learned potential took the relaxation's first steps, and DFT finished it. No distortion of lower symmetry was looked for, except any that an order of spins or orbitals brings, so the crystal may be unstable against one.", "The hull is built from a list of measured and predicted phases of these elements, in the same method. Most of those were relaxed by a learned potential and then loosely by DFT, which in a few left the potential's cell as it was.", "The density takes Pm's mass number as 145.", "A label such as Se1 counts that element's sites, in the structure's order.", "Our list of phases has no other structure of this formula, so none was compared.", "Pm is calculated as trivalent, with its 4f electrons held in the core, so their moment and levels are left out. Its PAW file is pslibrary's, regenerated with an added f projector that was set by agreement with VASP.", "Holding 4f in the core leaves false steps in formation energy from one lanthanide to the next. The energy above the hull mostly cancels these steps. A frozen 4f shell overstates the lanthanides' contraction. In our r²SCAN tests against measured cells, insulators' volumes were typically 2% too large with Pr or Nd and 1 to 2% too small with Dy to Tm, against 0.5% too large with Y, La or Lu.", "Promethium has no stable isotope, so this crystal is radioactive.", "The gap in r²SCAN+rVV10 is typically 20 to 30% too narrow, by our tests."], "structure": {"cell": {"a": 4.273, "b": 14.272, "c": 14.76}, "sites": [["Rb", "4c", 0, 0.108, 0.25], ["Li", "4c", 0, 0.8339, 0.25], ["Pm", "8f", 0, 0.3659, 0.061], ["Se", "4a", 0, 0, 0], ["Se", "4c", 0, 0.4248, 0.25], ["Se", "8f", 0, 0.2636, 0.6098]], "relaxed_in": "r²SCAN+rVV10", "before_relaxation": {"source": "a calculated one from the Alexandria database", "space_group": "Cmcm", "cell": {"a": 4.312, "b": 14.481, "c": 14.899}, "sites": [["Rb", "4c", 0, 0.1075, 0.25], ["Li", "4c", 0, 0.834, 0.25], ["Pm", "8f", 0, 0.366, 0.061], ["Se", "4a", 0, 0, 0], ["Se", "4c", 0, 0.4238, 0.25], ["Se", "8f", 0, 0.2619, 0.6085]]}}, "values": {"formation_energy_eV_per_atom": -1.982, "energy_above_hull_meV_per_atom": 0, "band_gap_eV": 1.74, "gap_is_direct": false, "least_direct_gap_eV": 1.84, "density_g_per_cm3": 5.15, "volume_Å3_per_atom": 28.13, "magnetic_order_without_4f_moments": "none", "dimensions_of_bonding": 3, "is_polar": false, "nearest_neighbours_Å": {"Li–Se": 2.49, "Pm–Se": 2.91, "Rb–Se": 3.38}, "neighbours": {"Rb": "8 Se (2 at 3.38, 4 at 3.49 and 2 at 4.00 Å) and 3 Li (2 at 3.87 and 1 at 3.91 Å) [1 more Se at 4.52 Å]", "Li": "4 Se (2 at 2.49 and 2 at 2.50 Å) [LiSe₄ tetrahedron, angles 107 to 117°]", "Pm": "6 Se (4 at 2.91 and 2 at 3.01 Å) [PmSe₆ octahedron, angles 84 to 96°]", "Se1": "4 Pm at 3.01 Å and 2 Rb at 4.00 Å", "Se2": "2 Li at 2.50 Å (117° apart), 2 Pm at 2.91 Å and 2 Rb at 3.38 Å", "Se3": "1 Li at 2.49 Å, 3 Pm at 2.91 Å and 2 Rb at 3.49 Å"}, "shortest_distances_of_other_pairs_Å": {"Li–Pm": 3.54}, "lowest_mixture_of_other_formulas": [{"formula": "LiPmSe2", "space_group": "R-3m", "share_of_atoms": 0.5, "formation_energy_eV_per_atom": -1.93, "structure_is_by_analogy": true}, {"formula": "RbPmSe2", "space_group": "R-3m", "share_of_atoms": 0.5, "formation_energy_eV_per_atom": -2.03, "structure_is_by_analogy": true}], "energy_above_that_mixture_meV_per_atom": -2}, "notes_on_the_results": {"notes": ["Through its 4 Se, Li shares edges with 4 Pm, and corners with 2 Li (Li–Se–Li 117°) and 2 Pm. Through its 6 Se, Pm shares edges with 2 Li and 5 Pm, and corners with 1 Li and 3 Pm (Pm–Se–Pm 146 to 180°). That count leaves out Rb.", "The formation energy is relative to bcc Rb, bcc Li, double hcp Pm and trigonal Se.", "No moments survive from a start with parallel spins.", "The band gap is indirect, from Γ to the zone-boundary point k = (0, 1, 0). The least direct gap lies at a point near k = (0, 1, 0.33). Here k is in the reciprocal axes of the conventional cell."], "on_the_method": {"known_error": "On compounds with a large volume per atom in our tests, it missed measured formation enthalpies by 0.06 eV per atom and volumes by 1.7% on average. Its competing phases and elements may have used any of our builds. Put on one zero, their energies agreed within 0.13 meV per atom in nine of ten, but about one magnetic run in fifty ended in another state."}}, "run_times": {"relaxation_and_ground_state": ["The learned potential PET-OMat, first guess at the structure, which DFT may not use (16 atoms): 7 s on 4 vCPUs (AMD EPYC).", "Our DFT code, r²SCAN+rVV10 single point (16 atoms, 24 k-points, spin-polarised): 38 s on 4 vCPUs (Intel Xeon).", "Our DFT code, r²SCAN+rVV10 single point (16 atoms, 96 k-points): 6 s on 16 vCPUs (AMD EPYC).", "Our DFT code, r²SCAN+rVV10 relaxation (16 atoms, 24 k-points, 5 steps): 10 s on 16 vCPUs (Intel Xeon).", "Our DFT code, r²SCAN+rVV10 single point with band energies, 2 runs (16 atoms, 24 k-points): 5 s (bands at 20 k-points) and 8 s (bands at 60 k-points) on 16 vCPUs (AMD EPYC).", "Together these used 11 vCPU-minutes."]}}